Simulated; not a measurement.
{"formula": "Tl2WO4", "space_group": "P-3m1", "property": "effective masses", "method": {"name": "r²SCAN without spin–orbit coupling or phonons, as the bare bands' conductivity masses, averaged over each edge's carriers at 300 K", "program": "The DFT code and BoltzTraP2 26.3.1", "known_error": "Without spin–orbit coupling, masses in compounds of Tl, Pb, Bi, Po or At can be far off, and in our tests on two lead chalcogenides were about four times the measured ones or more."}, "notes": ["A carrier's mass is the harmonic mean over directions.", "The distance to the next band is the least at one k-point, among the states within 0.1 eV of the edge.", "Spin–orbit coupling on its heavy atoms can change the masses markedly.", "Coordinates of k are in the reciprocal axes of the conventional cell.", "The remaining notes are on the crystal's structure and ground state.", "A real form can lie above another if it is made at high pressure or temperature. DFT can also misrank two forms, as r²SCAN puts rutile above anatase, and hcp Co above bcc.", "In a wide-gap oxide of Ti, V, Nb, Ta, Mo or W, the gap in r²SCAN is typically 0 to 15% below the measured edge of absorption, by our tests.", "With spin–orbit coupling a gap in r²SCAN is usually too narrow, so it needn't be nearer the real one than the gap without."], "caution": "Some of these results are doubtful; see the notes after them.", "structure": {"cell": {"a": 6.226, "c": 8.34}, "sites": [["Tl", "1a", 0, 0, 0], ["Tl", "1b", 0, 0, 0.5], ["Tl", "2d", "1/3", "2/3", 0.1805], ["W", "2d", "1/3", "2/3", 0.6826], ["O", "2d", "1/3", "2/3", 0.4683], ["O", "6i", 0.1786, 0.8214, 0.7566]], "relaxed_in": "r²SCAN", "starting_structure": "a calculated one from the Materials Project"}, "values": {"electron_mass_mₑ": 1.1, "electron_masses_by_direction_mₑ": {"in the ab plane": 0.98, "along c": 1.5}, "electron_density_of_states_mass_mₑ": 3.7, "effective_density_of_conduction_states_at_300_K_per_cm3": 1.8e+20, "conduction_bottom_at": "near k = (0.25, 0.25, 0.5)", "distance_to_the_next_conduction_band_eV": 0.2, "hole_mass_mₑ": 2.3, "hole_masses_by_direction_mₑ": {"in the ab plane": 3.1, "along c": 1.6}, "hole_density_of_states_mass_mₑ": 6.3, "effective_density_of_valence_states_at_300_K_per_cm3": 4e+20, "valence_top_at": "K", "distance_to_the_next_valence_band_eV": 0.41}, "ground_state": {"method": "r²SCAN", "program": "dft", "energy_above_hull_meV_per_atom": 10, "magnetic_order": "none"}, "notes_on_the_results": {"notes": ["HSE06 puts the valence top at M, so the holes' masses may differ from these.", "The remaining notes are on the crystal's structure and ground state.", "The crystal lies 10 meV per atom above another structure of this formula, one built by analogy with a form of Tl₂MoO₄, in space group C2."]}, "run_times": {"this_property": ["r²SCAN single point with band energies, 3 runs (14 atoms, 36 k-points): from 6 s (bands at 1 k-point) to 10 s (bands at 25 k-points) on 4 vCPUs (AMD EPYC), summing to 26 s.", "r²SCAN single point with band energies, 4 runs (14 atoms, 36 k-points): from 15 s (bands at 198 k-points) to 21 s (bands at 258 k-points) on 16 vCPUs (AMD EPYC), summing to 67 s.", "BoltzTraP2, band interpolation and Boltzmann transport (14 atoms, 4 bands, 472 irreducible k-points): 16 s on 4 vCPUs (AMD EPYC).", "Together these used 21 vCPU-minutes."]}}